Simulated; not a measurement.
{"formula": "K6Br5Cl", "space_group": "C2/m", "property": "refractive index and optical absorption", "method": {"name": "r²SCAN+rVV10 by independent particles, moved to HSE06's gap, without excitons, local fields, phonons or spin–orbit coupling", "program": "dft", "known_error": "In our tests on 54 crystals with direct gaps over 1.2 eV, it missed the refractive index measured below the gap by 3% on average, while Abbe numbers were about a quarter too high, and absorption near the edge was often only half the measured."}, "notes": ["The onsets rest on HSE06's gap, which is too narrow in such halides, and leave out excitons, which lower a real edge and so take back part of that error. In our tests on five, that gap lay from 1.5 eV under the measured edge of absorption to 0.3 above it.", "The remaining notes are on the crystal's structure and ground state.", "The gap of a halide in r²SCAN+rVV10 is typically 25 to 35% too narrow, by our tests."], "caution": "Some of these results are doubtful; see the notes after them.", "structure": {"cell": {"a": 7.95, "b": 13.768, "c": 7.948, "beta": 109.48}, "sites": [["K", "4i", 0.2567, 0, 0.7462], ["K", "8j", 0.2446, 0.3372, 0.7456], ["Br", "2a", 0, 0, 0], ["Br", "4g", 0, 0.3313, 0], ["Br", "4h", 0, 0.1664, 0.5], ["Cl", "2d", 0, 0.5, 0.5]], "relaxed_in": "r²SCAN+rVV10", "starting_structure": "a calculated one from the Alexandria database"}, "values": {"refractive_index_at_long_wavelengths": 1.6, "electronic_permittivity": 2.56, "refractive_index_at_589_nm": 1.62, "birefringence_at_long_wavelengths": 0.0, "birefringence_at_589_nm": 0.0, "abbe_number": 40, "onset_of_direct_absorption_at_1_per_μm_eV": 5.77, "onset_above_band_gap_eV": 0.01, "onset_of_direct_absorption_at_10_per_μm_eV": 6.55, "direct_absorption_at_589_nm_per_μm": 0, "efficiency_of_an_ideal_solar_cell_0.5_μm_thick_by_direct_absorption_percent": 0.0}, "ground_state": {"method": "r²SCAN+rVV10", "program": "dft", "energy_above_hull_meV_per_atom": 2, "magnetic_order": "none"}, "notes_on_the_results": {"notes": ["Every transition is moved up by 0.64 eV, which makes the least direct gap 5.76 eV, as in HSE06. That is also its band gap.", "The transition across r²SCAN+rVV10's least direct gap, at Γ, is allowed: its Kane energy 2|p|²/m is 7.13 eV, as a mean over polarisations. That is summed over the 3 transitions within about 0.03 eV of the lowest.", "Up to 13 eV, the mean ε₂, smoothed by 0.1 eV, has peaks of 4.5 at 8.3 eV and 4.7 at 10.8 eV.", "Spin–orbit coupling, which is left out, narrows the least direct gap by 0.17 eV, and may move the onsets by as much."]}, "run_times": {"this_property": ["HSE06 single point with band energies (12 atoms, 18 k-points, bands at 4 k-points): 14 s on 16 vCPUs (AMD EPYC).", "r²SCAN+rVV10 single point with independent-particle optics (12 atoms, 36 k-points, 119 bands, k·p interpolation between the k-points): 45 s on 4 vCPUs (AMD EPYC).", "r²SCAN+rVV10 single point with independent-particle optics (12 atoms, 36 k-points, 1 k-point for the optics, 38 empty bands): 22 s on 4 vCPUs (AMD EPYC).", "Together these used 8.2 vCPU-minutes."]}}